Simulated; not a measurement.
{"formula": "CaMg5S6", "space_group": "C2/m", "property": "dielectric response", "method": {"name": "r²SCAN perturbation theory, at 0 K", "program": "dft", "known_error": "In our tests against measurements, in r²SCAN, electronic permittivities of main-group and closed-shell compounds were typically 4% too high (65 crystals), and static ones under 20 were 4% off (85, mostly measured at room temperature)."}, "notes": ["The indices and the reflectance, at normal incidence, hold well below the gap and above the vibrations, and the polarisability is by Clausius and Mossotti's relation. A single permittivity is a mean over directions, and the single index and the reflectance follow from the mean electronic permittivity. The principal indices are listed lowest first, and the birefringence is their spread.", "Tensors have x along a and y in the plane of a and b, and a Born tensor is that of the atom at its site's listed position, with a row for each direction of the field. An element's sites are numbered in the structure's order.", "The listed frequencies are harmonic, at Γ and transverse, with each degenerate set given once. Stability away from Γ wasn't calculated.", "The remaining notes are on the crystal's structure and ground state.", "The gap in r²SCAN is typically 20 to 30% too narrow, by our tests."], "caution": "Some of these results are doubtful; see the notes after them.", "structure": {"cell": {"a": 6.482, "b": 11.235, "c": 6.477, "beta": 109.46}, "sites": [["Ca", "2a", 0, 0, 0], ["Mg", "2d", 0, 0.5, 0.5], ["Mg", "4g", 0, 0.3324, 0], ["Mg", "4h", 0, 0.1666, 0.5], ["S", "4i", 0.2592, 0, 0.7395], ["S", "8j", 0.2408, 0.3267, 0.7446]], "relaxed_in": "r²SCAN", "starting_structure": "a calculated one from the Alexandria database"}, "values": {"static_permittivity": 15.3, "electronic_permittivity": 4.89, "ionic_permittivity": 10.4, "refractive_index": 2.21, "principal_refractive_indices": [2.212, 2.213, 2.213], "birefringence": 0.001, "reflectance_below_the_gap": 0.142, "electronic_polarisability_Å3_per_formula_unit": 30.0, "static_permittivity_tensor": [[15.4, 0, 0.1], [0, 15.2, 0], [0.1, 0, 15.4]], "electronic_permittivity_tensor": [[4.9, 0, 0], [0, 4.9, 0], [0, 0, 4.89]], "born_charges_e": [{"site": "Ca", "mean": 2.33, "tensor": [[2.33, 0, 0], [0, 2.35, 0], [0, 0, 2.3]]}, {"site": "Mg1", "mean": 2.31, "tensor": [[2.27, 0, 0], [0, 2.38, 0], [0, 0, 2.28]]}, {"site": "Mg2", "mean": 2.33, "tensor": [[2.31, 0, 0], [0, 2.3, 0], [0, 0, 2.38]]}, {"site": "Mg3", "mean": 2.32, "tensor": [[2.35, 0, 0], [0, 2.3, 0], [0, 0, 2.29]]}, {"site": "S1", "mean": -2.33, "tensor": [[-2.31, 0, -0.03], [0, -2.34, 0], [-0.03, 0, -2.33]]}, {"site": "S2", "mean": -2.32, "tensor": [[-2.33, 0.01, 0.01], [0, -2.32, 0.02], [0.01, 0.02, -2.32]]}], "infrared_active_frequencies_cm-1": [158, 166, 172, 173, 189, 192, 194, 200, 210, 213, 223, 251, 258, 268, 296, 313, 320, 350], "permittivity_that_each_adds": [0.44, 0.02, 0.3, 0.15, 0.02, 0.4, 1.61, 0.28, 2.49, 2.03, 1.24, 0.32, 0.15, 0.02, 0.44, 0.23, 0.29, 0.02], "other_optical_frequencies_cm-1": [158, 170, 175, 178, 183, 185, 228, 238, 246, 255, 269, 271, 281, 285, 316], "highest_polar_longitudinal_frequency_cm-1": 406}, "ground_state": {"method": "r²SCAN", "program": "dft", "energy_above_hull_meV_per_atom": 22, "magnetic_order": "none"}, "notes_on_the_results": {"notes": ["The k-mesh may be coarse for the vibrations. It wasn't refined further, since a small error in their forces would change the static permittivity by under 4%.", "Of the 10.4 that the ions add to the mean permittivity, 2.49 comes from the vibration at 210 cm⁻¹ (kinetic energy 49% Mg, 40% S and 11% Ca), 2.03 from that at 213 cm⁻¹ (63% S and 36% Mg) and 1.61 from that at 194 cm⁻¹ (60% S and 39% Mg). The lowest vibration that adds 0.1 or more is at 158 cm⁻¹ (53% S and 37% Ca), and adds 0.44. The polar vibrations' mean frequency, weighted by what each adds and taken over inverse squares, is 209 cm⁻¹.", "The lowest optical vibration's kinetic energy is 62% S and 38% Mg, and the highest one's 88% Mg and 11% Ca.", "The structure's symmetry forbids piezoelectricity."]}, "run_times": {"this_property": ["r²SCAN DFPT Γ-point phonons, permittivity and Born charges with their ground state (12 atoms, 36 k-points, further k-points of its own for the field's response): 29 s on 16 vCPUs (AMD EPYC)."]}}